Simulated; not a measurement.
{"material": "amorphous In₅₇Al₃₅Zn₈ oxide", "family": "amorphous oxide semiconductors", "design": {"base": "In", "second": "Zn", "second_percent": 8, "third": "Al", "third_percent": 35, "fourth": null, "fourth_percent": 0}, "nominal_atomic_percent": {"Al": 14.23, "In": 23.17, "O": 59.35, "Zn": 3.25}, "method": "The learned potential PET-MAD-S 1.6 cooled 6 melts of about 101 atoms (starting temperature 3100 to 3600 K) at 69 to 80 K/ps, with its pressure corrected to DFT's, to 45% of their starting temperature, and then to 300 K in a few ps. r²SCAN+rVV10 then relaxed each glass's atoms and volume at 0 K. Springs kept the hot anions from pairing. So fast a quench leaves more disorder than a real glass has, and the composition may really crystallise or unmix. VASP then calculated the cells in r²SCAN+rVV10 at one k-point, without spin. A cell counts as relaxed if no force is over 0.15 eV/Å. A learned potential proposes how the ions follow a strain or a field, and directions in which it slides are pinned. That can leave one cell's modulus a fifth too high. The moduli are Voigt's averages, an upper bound. Neighbours are counted within 1.32 times the cation's usual distance to its three nearest anions, and their means are over the cations. The mean bond length averages each kind of bond's median. The formation energy is from the elements' crystals and molecules, whose runs had their own cutoff and k-meshes, with no correction. The electrons' responses are plain r²SCAN's. The spectrum is of independent electrons on a finer mesh, with the empty bands raised by HSE06's shift. Tauc's line is fitted where α is 30,000 to 200,000 per cm, and no gap is given where it ends well below the cells' lowest transitions. The index is at 633 nm, from ε∞ in a finite field, with that spectrum's dispersion.", "check_against_measurements": {"summary": "Against measurements on dense films and bulk glasses of oxides and oxynitrides, this method's mean error, and its root-mean-square error in a change, were: density 1% low and 5% (45 cases); Young's modulus 18% low and 21% (29 cases); index 1% high and 3% (34 cases); dielectric constant κ 3% low and 37% (76 cases); Tauc gap 13% low and 23% (31 cases, and 1 with no value). Over amorphous materials of all sorts, they were 1% high and 2% for 50 bond lengths, and 1% high and 13% for 53 coordination numbers. No formation energy or thermal conductivity was compared.", "properties": {"density": {"bar": "met", "least_change_taken_as_resolved": "12%"}, "Young's modulus": {"bar": "missed, with an error in a change of 21% (23% among films), against a bar of 11% and 64% for predicting no change", "least_change_taken_as_resolved": "26%"}, "refractive index": {"bar": "missed, with an error in a change of 4.1% among films, against a bar of 3.5% and 19% for predicting no change", "least_change_taken_as_resolved": "7%"}, "dielectric constant κ": {"bar": "missed, with an error in a change of 37% (45% among films), against a bar of 15% and 90% for predicting no change", "least_change_taken_as_resolved": "57%"}, "mean bond length": {"bar": "missed, with an error in a change of 2.7% among films, against a bar of 2% and 22% for predicting no change", "least_change_taken_as_resolved": "4%"}, "mean coordination number": {"bar": "missed, with an error in a change of 13% (15% among films), against a bar of 10% and 69% for predicting no change", "least_change_taken_as_resolved": "17%"}}}, "density_g_per_cm3": {"mean": 5.742, "standard_error": 0.04, "cells": 6}, "youngs_modulus_gpa": {"mean": 120.661, "standard_error": 3.81, "cells": 6}, "refractive_index": {"mean": 1.964, "standard_error": 0.007, "cells": 4}, "static_dielectric_constant": {"mean": 14.155, "standard_error": 0.301, "cells": 4}, "mean_coordination": {"mean": 5.171, "standard_error": 0.035, "cells": 6}, "mean_bond_length_angstrom": {"mean": 2.043, "standard_error": 0.004, "cells": 6}, "formation_energy_ev_per_atom": {"mean": -2.279, "standard_error": 0.01, "cells": 6}, "reuss_lower_bound_on_youngs_modulus_gpa": 111.271, "neighbours": {"Al": {"O": {"number": 4.605, "median_distance_angstrom": 1.811}}, "In": {"O": {"number": 5.586, "median_distance_angstrom": 2.162}}, "O": {"Al": {"number": 1.103, "median_distance_angstrom": 1.811}, "In": {"number": 2.178, "median_distance_angstrom": 2.162}, "Zn": {"number": 0.262, "median_distance_angstrom": 2.027}}, "Zn": {"O": {"number": 4.7, "median_distance_angstrom": 2.027}}}, "notes_on_the_results": {"remarks": ["HSE06's highest filled and lowest empty levels at Γ, which may be a defect's, lie 2.71, 2.80, 2.92, 2.79 eV apart in the cells. It puts the six levels on each side of the gap 1.14 eV further apart, on average, than r²SCAN does.", "No Tauc gap is given, since the fitted line ends below the cells' lowest transitions.", "The cells' own indices are 1.977, 1.946, 1.971, 1.963, and those cells' mean density is 5.760 g/cm³."]}, "run_times": ["melt and quench on the learned potential PET-MAD-S 1.6 (with VASP's single points, to correct its pressure), 6 runs (98 to 103 atoms): 2,765 to 3,680 s each on 16 vCPUs (AMD EPYC, Intel Xeon).", "r²SCAN+rVV10 relaxation in VASP, 6 runs (98 to 103 atoms): 780 to 6,049 s each on 16 vCPUs (AMD EPYC, Intel Xeon).", "r²SCAN response to a field in VASP, 4 runs (101 to 103 atoms): 1,112 to 3,209 s each on 16 vCPUs (AMD EPYC, Intel Xeon).", "r²SCAN+rVV10 force constants in VASP, 4 runs (101 to 103 atoms): 1,225 to 1,647 s each on 16 vCPUs (AMD EPYC, Intel Xeon).", "r²SCAN+rVV10 elastic constants in VASP, 6 runs (98 to 103 atoms): 2,167 to 3,876 s each on 16 vCPUs (AMD EPYC, Intel Xeon).", "HSE06 levels in VASP, 4 runs (101 to 103 atoms): 163 to 329 s each on 16 vCPUs (AMD EPYC, Intel Xeon).", "r²SCAN optical spectrum in VASP, 4 runs (101 to 103 atoms): 808 to 1,543 s each on 16 vCPUs (AMD EPYC, Intel Xeon)."]}